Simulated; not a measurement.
{"formula": "ZnTi(SO4)3", "space_group": "R3c", "property": "surface energy and band edges", "of": {"face": "(0 2 -2 1)", "terminations": ["O (out of SO), with O at 0.71 Å, 2 O at 0.80 Å, half a plane of O at 1.00 Å, ZnSO at 1.19 Å and SO at 1.54 Å beneath it as cut", "O, with half a plane of O at 0.44 Å, 2 O at 1.08 Å, TiO at 1.29 Å, S (out of SO) at 1.41 Å and SO at 1.62 Å beneath it as cut"]}, "method": {"name": "r²SCAN on a slab", "program": "dft"}, "notes": ["The cut isn't flat, but goes round some atoms.", "The cut breaks 3.8 Ti–O (1.93 to 1.96 Å) and 3.8 Zn–O (2.06 to 2.07 Å) bonds per nm², for the two new faces together.", "The slab's two sides differ, so its energy and stress are their means, and any pair of numbers is in the order of the terminations.", "The slab is bare and stoichiometric. A learned potential (PET-OMat) chose its cut.", "The remaining notes are on the crystal's structure and ground state.", "The gap in r²SCAN is typically 20 to 30% too narrow, by our tests."], "caution": "Some of these results are doubtful; see the notes after them.", "values": {"mean_surface_energy_J_per_m2": null, "ionisation_energy_eV": null, "electron_affinity_eV": null}, "structure": {"cell": {"a": 8.233, "c": 23.544}, "sites": [["Zn", "6a", 0, 0, 0.0058], ["Ti", "6a", 0, 0, 0.2018], ["S", "18b", -0.0035, 0.2861, 0.1033], ["O", "18b", 0.0785, 0.2272, 0.0591], ["O", "18b", 0.0653, 0.2146, 0.7492], ["O", "18b", 0.1208, 0.4772, 0.1209], ["O", "18b", 0.1785, 0.4498, 0.8199]], "relaxed_in": "r²SCAN", "starting_structure": "a calculated one from the Materials Project", "slab": {"atoms": 170, "thickness_A": 17.6, "surface_cell": {"a": 8.23, "b": 16.4, "gamma": 104.5}}}, "ground_state": {"method": "r²SCAN", "program": "dft", "energy_above_hull_meV_per_atom": 0, "magnetic_order": "none"}, "notes_on_the_results": {"notes": ["As cut, the slab has an electric field inside, from a polar cut or from charge that passes between its sides, and it wasn't relaxed. Another termination of this face needn't have one. Such a field tilts a slab's levels, and makes its energy depend on its thickness. So its figures are unreliable, and none is given as a value.", "The remaining notes are on the crystal's structure and ground state.", "The crystal's relaxation moved far from the starting structure."], "on_the_method": {"known_error": "None applies, since it gives no value."}}, "run_times": {"this_property": ["The learned potential PET-OMat, first guess at the structure, which DFT may not use (34 atoms): 16 s on 4 vCPUs (Intel Xeon).", "The learned potential PET-OMat, screening and relaxations of candidate slabs, 6 runs: from 2.6 min (at most 128 atoms, 1 face) to 15 min (at most 200 atoms, 5 faces) on 16 vCPUs, summing to 50 min.", "r²SCAN relaxation in a fixed cell, 2 runs (4 k-points, cell with vacuum, 9 steps): 2.8 min (102 atoms) and 5.2 min (170 atoms) on 16 vCPUs (Intel Xeon).", "r²SCAN single point, 15 runs: from 11 s (102 atoms, 2 k-points, cell with vacuum) to 16 min (170 atoms, 28 k-points, cell with vacuum) on 16 vCPUs, summing to 55 min.", "r²SCAN single point, 5 runs (34 atoms): from 39 s (36 k-points) to 62 s (42 k-points) on 4 vCPUs (Intel Xeon), summing to 4.0 min.", "r²SCAN single point with band energies (170 atoms, 6 k-points, bands at 14 k-points, cell with vacuum): 2.1 min on 16 vCPUs (AMD EPYC).", "r²SCAN single point with band energies, 2 runs (34 atoms, bands at 1 k-point): 16 s (16 k-points) and 21 s (25 k-points) on 4 vCPUs (Intel Xeon).", "HSE06 single point with band energies (34 atoms, 25 k-points, bands at 3 k-points): 1.9 min on 16 vCPUs (Intel Xeon).", "HSE06 single point (102 atoms, 2 k-points, cell with vacuum): 55 s on 16 vCPUs (AMD EPYC).", "Together these used 32 vCPU-hours.", "These runs were for 5 cuts of its faces together."]}}